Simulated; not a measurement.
{"subject": "A step of wet etching: the Si–O bond of Si(OH)₃–OH, attacked in water by HF, with 1 further water molecule", "context": "The molecule can be a dissolved product of etching. The etchant is met in dilute HF. Clusters and etchants are crossed systematically, so this needn't be a workable etch, and one step's rate isn't a film's etch rate.", "cluster_smiles": "O[Si:1](O)(O)[OH:2]", "etchant_smiles": "[FH:3]", "numbered_atoms": "1 is the centre, 2 leaves it, and 3 or an atom like it attacks. Protons on N, O, S and halogens are free to move, so the names are of the starting forms.", "total_charge": 0, "method": {"search": "A learned potential (OrbMol-v2), with a correction for the solvent that we fitted to DFT, searched at random for the complexes, intermediates and saddles, with protons passing directly or by way of the other molecules. It kept only paths on which the named etchant breaks the named bond, though a water may bind the centre too, and which leave the cluster's other bonds whole. So an attack by another of the molecules, on another bond or on a capping group may be faster. Most of that search ran on a quicker network that we taught to copy the potential, which then refined the lowest. All structures are closed shells, so no path by way of radicals, or of the solid's own electrons and holes, was searched.", "structures_and_vibrations": "B3LYP-D4 in PySCF, in a C-PCM continuum of water with SMD's radii (but at least 2 Å for metals), then converged the lowest candidates, followed each saddle downhill to both its ends by relaxations in short steps, and gave the vibrations, by differences of its forces. Its basis is def2-SVP on H to F, and def2-TZVP on heavier atoms without the main groups' f functions, with diffuse functions on N, chalcogens and halogens. Every structure, vibration and energy here is from DFT or beyond. ", "energies": "Final energies are single points by PySCF, in the def2-TZVPD basis with density fitting, in SMD's continuum of water at 25 °C, with SMD18's radii for Br and I and at least 2 Å for each metal. Elements past Kr have def2's scalar-relativistic core potentials, and there is no other relativity, no spin–orbit coupling and no counterpoise correction. The second continuum is C-PCM, with 1.2 times the van der Waals radii (1.32 Å for H, and at least 2.4 Å for metals) and no surface tensions. The values in a vacuum are on the same structures. There most ions with two or more negative charges don't bind their last electrons, which only the basis holds in. CCSD(T) is a composite estimate of its basis limit in a vacuum, with ωB97M-V's solvation energy added: Hartree–Fock in quadruple zeta, MP2's correlation extrapolated from triple and quadruple zeta (both by PySCF), and Psi4's DLPNO-CCSD(T) less its local MP2 in triple zeta, with its normal cut-offs, but for a tight one on pairs and looser ones on triples. The bases are jun-cc-pV(n+d)Z for H, B to F and Al to Cl, cc-pwCVnZ for the d block, and aug-cc-pwCVnZ less its highest diffuse shell for the heavier p block, with core potentials from Cu on. The d block's outer cores and the heavier p block's d shells are correlated, and other cores are frozen. On 14 small reactions of ours, the local approximation was 0.014 eV (0.6% of their mean size) from canonical CCSD(T) on average, and at most 0.04 eV (3%), and bound every complex a little too weakly.", "charges_and_bond_orders": "Charges, Wiberg's bond orders (both in intrinsic atomic orbitals) and frontier levels are ωB97M-V's in SMD. Atoms are numbered by their lines in that point's own structure, and angles are in degrees.", "free_energies": "A free energy adds to each method's energy the zero-point and thermal terms of a rigid rotor and harmonic oscillator, with Grimme's free-rotor entropy for soft modes, at 1 mol/L. Each state is the lowest arrangement that was found for it, with no symmetry number or entropy of conformers, so values are for one bond. Changes of conformer and of hydrogen bonds, the moves of protons away from an intermediate's centre or within the reactants' and products' complexes, and a metal's uptake of water are all taken to be fast.", "barriers_and_rates": "The barrier is the largest rise in free energy along the path, from the separate reactants, their complex, or any intermediate that is reached before that rise's top. B3LYP-D4, with estimated thermal terms, judges which minima off the path are so reached. But where such a minimum seemed deep enough to raise the barrier, and its way in lay within about 30 kJ/mol of that top, ωB97M-V at 25 °C settles it for all methods. Every method's barrier is along the path that is lowest by ωB97M-V, which needn't be its own lowest. Rates are Eyring's, with no tunnelling or recrossing. The continuum is that of pure water at 25 °C at every temperature, which is a rough stand-in for a hot or concentrated bath, and its own entropy is counted in the energy. Bringing molecules together costs a gas's entropy here, so a barrier from the separate reactants probably grows too fast with temperature, by roughly 15 kJ/mol in 100 K, and these rates give no reliable activation energy."}, "known_errors": "These calculations missed their check against measurements, in every method. On 31 measured rates of molecules in water, ωB97M-V's barriers are 13 kJ/mol (17%) off on average, which is over a hundredfold in rate. It orders 49 of 53 clearly different pairs of molecules' rates rightly, but its differences are about as far off as the measured ones are large. Against 19 etch rates of Si, Ge and their compounds, each taken as one site's barrier, it's 27 kJ/mol (30%) off, and orders only 16 of 21 clear pairs rightly, so it doesn't predict selectivities. Its 22 activation energies are 30 kJ/mol (51%) too low on average. No molecule tested an oxidation, fluoride's attack on Si, or any bond of Si or Ge but Si–O, and nothing tested HfO₂, ZrO₂, a low-k film or any III–V compound but AlN. For Si–O bonds, ωB97M-V's barriers are 13 kJ/mol (19%) too high on average for four methylsiloxanes with H₃O⁺ and OH⁻, but 30 (30%) too low against six etch rates of silica. In our own tests, three new searches in place of the one, with an earlier and less thorough way of following them up, moved 102 barriers by 4 kJ/mol (6%) on average, 13 of them by over 10, and by at most 26. Converging and vibrating the structures again in a triple-zeta basis on every atom moved 21 smaller cases' barriers by 1.2 kJ/mol (1.4%) on average, and by at most 4. The forces leave out the grid's response. Adding it, on a finer grid, moved 34 structures' free energies by 0.3 kJ/mol on average (0.4% of a typical barrier), and by at most 3.", "separate_reactants": {"about": "The zero of every level is the cluster alone at 1 mol/L, and the etchant together with its waters at 1 mol/L, each in the continuum.", "cluster": {"centre": "Si2", "centre's_charge": 1.97, "centre's_neighbours": [{"atoms": "Si2–O5", "group": "OH, which leaves", "length_ang": 1.635, "bond_order": 0.75, "charge": -0.92, "hydrogen_bonds_accepted": 0}, {"atoms": "Si2–O1", "group": "OH", "length_ang": 1.635, "bond_order": 0.75, "charge": -0.92, "hydrogen_bonds_accepted": 0, "angle_from_the_leaving_atom": 114}, {"atoms": "Si2–O3", "group": "OH", "length_ang": 1.635, "bond_order": 0.75, "charge": -0.92, "hydrogen_bonds_accepted": 0, "angle_from_the_leaving_atom": 101}, {"atoms": "Si2–O4", "group": "OH", "length_ang": 1.635, "bond_order": 0.75, "charge": -0.92, "hydrogen_bonds_accepted": 0, "angle_from_the_leaving_atom": 114}], "highest_filled_eV": -11.397, "lowest_empty_eV": 0.559}, "etchant_with_its_waters": {"molecules": "HF + H₂O", "highest_filled_eV": -12.33}}, "mechanism": "associative: the centre takes a new group, and the bond breaks afterwards", "lowest_path_found": [{"point": "the reactants' complex", "molecules": "SiH₄O₄ + HF + H₂O", "free_energy_at_25_C_kJ_per_mol": {"ωB97M-V": 22.5, "PBE0-D3(BJ)": 18.3, "r²SCAN-D4": 15.8, "LC-ωPBE-D3(BJ)": 24.0, "CCSD(T)": 24.8, "ωB97M-V in C-PCM": 22.6}, "energy_without_thermal_terms_by_ωB97M-V_kJ_per_mol": -23.7, "centre": "Si2", "centre's_charge": 1.97, "centre's_neighbours": [{"atoms": "Si2–O5", "group": "OH, which leaves", "length_ang": 1.651, "bond_order": 0.7, "charge": -0.89, "hydrogen_bonds_accepted": 1}, {"atoms": "Si2–O1", "group": "OH", "length_ang": 1.624, "bond_order": 0.77, "charge": -0.93, "hydrogen_bonds_accepted": 0, "angle_from_the_leaving_atom": 106}, {"atoms": "Si2–O3", "group": "OH", "length_ang": 1.634, "bond_order": 0.75, "charge": -0.92, "hydrogen_bonds_accepted": 0, "angle_from_the_leaving_atom": 111}, {"atoms": "Si2–O4", "group": "OH", "length_ang": 1.631, "bond_order": 0.76, "charge": -0.92, "hydrogen_bonds_accepted": 0, "angle_from_the_leaving_atom": 113}]}, {"point": "saddle 1", "what": "Between the two ends of its descents, Si2–F6 forms, H12 moves from F6 to O7 and H14 moves from O7 to O5.", "unstable_mode_per_cm": "192i", "that_mode_mostly_changes": ["F6–H12", "Si2–F6", "O5–H14"], "free_energy_at_25_C_kJ_per_mol": {"ωB97M-V": 77.8, "PBE0-D3(BJ)": 81.1, "r²SCAN-D4": 70.6, "LC-ωPBE-D3(BJ)": 82.4, "CCSD(T)": 86.3, "ωB97M-V in C-PCM": 86.9}, "energy_without_thermal_terms_by_ωB97M-V_kJ_per_mol": 22.4, "centre": "Si2", "centre's_charge": 1.92, "centre's_neighbours": [{"atoms": "Si2–O5", "group": "OH, which leaves", "length_ang": 1.684, "bond_order": 0.65, "charge": -0.88, "hydrogen_bonds_accepted": 1}, {"atoms": "Si2–O1", "group": "OH", "length_ang": 1.66, "bond_order": 0.72, "charge": -0.92, "hydrogen_bonds_accepted": 0, "angle_from_the_leaving_atom": 119}, {"atoms": "Si2–O3", "group": "OH", "length_ang": 1.691, "bond_order": 0.65, "charge": -0.95, "hydrogen_bonds_accepted": 0, "angle_from_the_leaving_atom": 94}, {"atoms": "Si2–O4", "group": "OH", "length_ang": 1.66, "bond_order": 0.72, "charge": -0.92, "hydrogen_bonds_accepted": 0, "angle_from_the_leaving_atom": 119}, {"atoms": "Si2–F6", "group": "F", "length_ang": 2.022, "bond_order": 0.29, "charge": -0.62, "hydrogen_bonds_accepted": 1, "angle_from_the_leaving_atom": 83}], "other_changing_bonds": [{"atoms": "O5–H14", "length_ang": 1.618, "bond_order": 0.14}, {"atoms": "F6–H12", "length_ang": 1.367, "bond_order": 0.23}, {"atoms": "O7–H12", "length_ang": 1.063, "bond_order": 0.58}]}, {"point": "intermediate 1", "what": "an adduct", "molecules": "SiH₅O₄F + H₂O", "free_energy_at_25_C_kJ_per_mol": {"ωB97M-V": 18.5, "PBE0-D3(BJ)": 24.0, "r²SCAN-D4": 16.7, "LC-ωPBE-D3(BJ)": 23.1, "CCSD(T)": 21.3, "ωB97M-V in C-PCM": 22.7}, "energy_without_thermal_terms_by_ωB97M-V_kJ_per_mol": -37.1, "note": "It's the same molecule as intermediate 2, but for its conformer and any protons away from the centre, with a like group named as the one that leaves. So no saddle need be crossed between them.", "centre": "Si2", "centre's_charge": 1.94, "centre's_neighbours": [{"atoms": "Si2–O5", "group": "OH₂, which leaves", "length_ang": 1.918, "bond_order": 0.36, "charge": -0.7, "hydrogen_bonds_accepted": 0}, {"atoms": "Si2–O1", "group": "OH", "length_ang": 1.662, "bond_order": 0.71, "charge": -0.93, "hydrogen_bonds_accepted": 0, "angle_from_the_leaving_atom": 85}, {"atoms": "Si2–O3", "group": "OH", "length_ang": 1.664, "bond_order": 0.71, "charge": -0.93, "hydrogen_bonds_accepted": 0, "angle_from_the_leaving_atom": 87}, {"atoms": "Si2–O4", "group": "OH", "length_ang": 1.662, "bond_order": 0.71, "charge": -0.93, "hydrogen_bonds_accepted": 0, "angle_from_the_leaving_atom": 84}, {"atoms": "Si2–F6", "group": "F", "length_ang": 1.699, "bond_order": 0.52, "charge": -0.64, "hydrogen_bonds_accepted": 0, "angle_from_the_leaving_atom": 178}]}, {"point": "saddle 2", "what": "Between the two ends of its descents, Si2–O5 breaks.", "unstable_mode_per_cm": "117i", "that_mode_mostly_changes": ["Si2–O5"], "free_energy_at_25_C_kJ_per_mol": {"ωB97M-V": 18.7, "PBE0-D3(BJ)": 24.9, "r²SCAN-D4": 18.3, "LC-ωPBE-D3(BJ)": 25.5, "CCSD(T)": 20.7, "ωB97M-V in C-PCM": 22.3}, "energy_without_thermal_terms_by_ωB97M-V_kJ_per_mol": -32.2, "centre": "Si2", "centre's_charge": 1.96, "centre's_neighbours": [{"atoms": "Si2–O5", "group": "OH₂, which leaves", "length_ang": 2.221, "bond_order": 0.23, "charge": -0.74, "hydrogen_bonds_accepted": 0}, {"atoms": "Si2–O1", "group": "OH", "length_ang": 1.645, "bond_order": 0.74, "charge": -0.91, "hydrogen_bonds_accepted": 0, "angle_from_the_leaving_atom": 86}, {"atoms": "Si2–O3", "group": "OH", "length_ang": 1.644, "bond_order": 0.74, "charge": -0.92, "hydrogen_bonds_accepted": 0, "angle_from_the_leaving_atom": 83}, {"atoms": "Si2–O4", "group": "OH", "length_ang": 1.649, "bond_order": 0.73, "charge": -0.92, "hydrogen_bonds_accepted": 0, "angle_from_the_leaving_atom": 80}, {"atoms": "Si2–F6", "group": "F", "length_ang": 1.649, "bond_order": 0.56, "charge": -0.63, "hydrogen_bonds_accepted": 0, "angle_from_the_leaving_atom": 178}]}, {"point": "the products' complex", "molecules": "SiH₃O₃F + 2 H₂O", "free_energy_at_25_C_kJ_per_mol": {"ωB97M-V": -8.7, "PBE0-D3(BJ)": -10.0, "r²SCAN-D4": -13.2, "LC-ωPBE-D3(BJ)": -3.5, "CCSD(T)": -10.7, "ωB97M-V in C-PCM": -8.3}, "energy_without_thermal_terms_by_ωB97M-V_kJ_per_mol": -56.0, "centre": "Si2", "centre's_charge": 2.01, "centre's_neighbours": [{"atoms": "Si2–O5", "group": "OH₂, which leaves", "length_ang": 3.694, "bond_order": 0, "charge": -0.77, "hydrogen_bonds_accepted": 1}, {"atoms": "Si2–O1", "group": "OH", "length_ang": 1.627, "bond_order": 0.76, "charge": -0.92, "hydrogen_bonds_accepted": 0}, {"atoms": "Si2–O3", "group": "OH", "length_ang": 1.616, "bond_order": 0.8, "charge": -0.95, "hydrogen_bonds_accepted": 0}, {"atoms": "Si2–O4", "group": "OH", "length_ang": 1.619, "bond_order": 0.79, "charge": -0.94, "hydrogen_bonds_accepted": 0}, {"atoms": "Si2–F6", "group": "F", "length_ang": 1.615, "bond_order": 0.6, "charge": -0.6, "hydrogen_bonds_accepted": 0}], "imaginary_modes_counted_as_real_per_cm": ["22i"]}], "barrier": {"at_25_C_kJ_per_mol": {"ωB97M-V": 77.8, "PBE0-D3(BJ)": 81.1, "r²SCAN-D4": 70.6, "LC-ωPBE-D3(BJ)": 82.4, "CCSD(T)": 86.3, "ωB97M-V in C-PCM": 86.9}, "range_over_the_methods_kJ_per_mol": 16.3, "that_range_as_percent_of_ωB97M-V's_barrier": 21, "by_ωB97M-V_it_runs": "from the separate reactants to saddle 1", "its_parts_by_ωB97M-V_kJ_per_mol": {"energy_in_a_vacuum": 19.5, "the_continuum": 2.9, "zero_point_energy": 10.2, "thermal_enthalpy": -3.1, "minus_T_times_entropy": 48.3}, "the_same_rise_by_the_structures'_B3LYP-D4_kJ_per_mol": 86.5}, "rates": [{"celsius": 25, "barrier_by_ωB97M-V_kJ_per_mol": 77.8, "log10_of_the_rate_per_second_with_1_mol_per_L_of_etchant": {"ωB97M-V": -0.8, "PBE0-D3(BJ)": -1.4, "r²SCAN-D4": 0.4, "LC-ωPBE-D3(BJ)": -1.6, "CCSD(T)": -2.3, "ωB97M-V in C-PCM": -2.4}, "log10_of_the_dilute_rate_constant_from_the_separate_reactants_by_ωB97M-V_L_per_mol_s": -0.8}, {"celsius": 80, "barrier_by_ωB97M-V_kJ_per_mol": 87.0, "log10_of_the_rate_per_second_with_1_mol_per_L_of_etchant": {"ωB97M-V": 0.0, "PBE0-D3(BJ)": -0.5, "r²SCAN-D4": 1.1, "LC-ωPBE-D3(BJ)": -0.7, "CCSD(T)": -1.3, "ωB97M-V in C-PCM": -1.3}}], "another_path": {"mechanism": "associative: the centre takes a new group, and the bond breaks afterwards", "points": ["the reactants' complex", {"point": "saddle 3", "what": "Between the two ends of its descents, Si2–F6 forms, H12 moves from F6 to O7 and H13 moves from O7 to O3.", "unstable_mode_per_cm": "186i", "that_mode_mostly_changes": ["F6–H12", "Si2–F6", "O3–H13"], "free_energy_at_25_C_kJ_per_mol": {"ωB97M-V": 79.0, "PBE0-D3(BJ)": 82.3, "r²SCAN-D4": 71.9, "LC-ωPBE-D3(BJ)": 83.6, "CCSD(T)": 87.5, "ωB97M-V in C-PCM": 88.3}, "energy_without_thermal_terms_by_ωB97M-V_kJ_per_mol": 22.2, "centre": "Si2", "centre's_charge": 1.92, "centre's_neighbours": [{"atoms": "Si2–O5", "group": "OH, which leaves", "length_ang": 1.66, "bond_order": 0.72, "charge": -0.92, "hydrogen_bonds_accepted": 0}, {"atoms": "Si2–O1", "group": "OH", "length_ang": 1.691, "bond_order": 0.65, "charge": -0.95, "hydrogen_bonds_accepted": 0, "angle_from_the_leaving_atom": 98}, {"atoms": "Si2–O3", "group": "OH", "length_ang": 1.685, "bond_order": 0.65, "charge": -0.88, "hydrogen_bonds_accepted": 1, "angle_from_the_leaving_atom": 119}, {"atoms": "Si2–O4", "group": "OH", "length_ang": 1.661, "bond_order": 0.72, "charge": -0.92, "hydrogen_bonds_accepted": 0, "angle_from_the_leaving_atom": 119}, {"atoms": "Si2–F6", "group": "F", "length_ang": 2.016, "bond_order": 0.29, "charge": -0.62, "hydrogen_bonds_accepted": 1, "angle_from_the_leaving_atom": 84}], "other_changing_bonds": [{"atoms": "O3–H13", "length_ang": 1.618, "bond_order": 0.14}, {"atoms": "F6–H12", "length_ang": 1.371, "bond_order": 0.23}, {"atoms": "O7–H12", "length_ang": 1.061, "bond_order": 0.58}]}, {"point": "intermediate 2", "what": "an adduct", "molecules": "SiH₅O₄F + H₂O", "free_energy_at_25_C_kJ_per_mol": {"ωB97M-V": 17.9, "PBE0-D3(BJ)": 23.4, "r²SCAN-D4": 16.1, "LC-ωPBE-D3(BJ)": 22.5, "CCSD(T)": 20.7, "ωB97M-V in C-PCM": 22.1}, "energy_without_thermal_terms_by_ωB97M-V_kJ_per_mol": -37.1, "note": "It's the same molecule as intermediate 1, but for its conformer and any protons away from the centre, with a like group named as the one that leaves. So no saddle need be crossed between them.", "centre": "Si2", "centre's_charge": 1.94, "centre's_neighbours": [{"atoms": "Si2–O5", "group": "OH, which leaves", "length_ang": 1.662, "bond_order": 0.71, "charge": -0.93, "hydrogen_bonds_accepted": 0}, {"atoms": "Si2–O1", "group": "OH₂", "length_ang": 1.918, "bond_order": 0.36, "charge": -0.7, "hydrogen_bonds_accepted": 0, "angle_from_the_leaving_atom": 84}, {"atoms": "Si2–O3", "group": "OH", "length_ang": 1.664, "bond_order": 0.71, "charge": -0.93, "hydrogen_bonds_accepted": 0, "angle_from_the_leaving_atom": 119}, {"atoms": "Si2–O4", "group": "OH", "length_ang": 1.662, "bond_order": 0.71, "charge": -0.93, "hydrogen_bonds_accepted": 0, "angle_from_the_leaving_atom": 121}, {"atoms": "Si2–F6", "group": "F", "length_ang": 1.699, "bond_order": 0.52, "charge": -0.64, "hydrogen_bonds_accepted": 0, "angle_from_the_leaving_atom": 95}], "imaginary_modes_counted_as_real_per_cm": ["30i"]}, "intermediate 1", "saddle 2", "the products' complex"], "barrier_at_25_C_kJ_per_mol": {"ωB97M-V": 79.0, "PBE0-D3(BJ)": 82.3, "r²SCAN-D4": 71.9, "LC-ωPBE-D3(BJ)": 83.6, "CCSD(T)": 87.5, "ωB97M-V in C-PCM": 88.3}}, "net_reaction": {"about": "That bond's reaction with the neutral reagent, between separate molecules in the continuum with no explicit water, each at 1 mol/L but for water, which is pure. Against eight measured equilibria, ωB97M-V's net reactions are 28 kJ/mol (109%) too favourable for the four in which HF replaces a borate's OH, and 6 (47%) off on average for the rest. Against the NBS tables (Wagman et al., J. Phys. Chem. Ref. Data 11, Suppl. 2, 1982), ωB97M-V in SMD hydrates a lone HF 14 kJ/mol (43%) too weakly, and a water 4 kJ/mol (16%) too strongly, which by itself makes the side with HF too high.", "smiles": "F + O[Si](O)(O)O >> O + O[Si](O)(O)F", "free_energy_at_25_C_kJ_per_mol": {"ωB97M-V": -34.2, "PBE0-D3(BJ)": -32.8, "r²SCAN-D4": -36.2, "LC-ωPBE-D3(BJ)": -33.0, "CCSD(T)": -35.1, "ωB97M-V in C-PCM": -31.8}, "energy_without_thermal_terms_by_ωB97M-V_kJ_per_mol": -40.0}, "other_saddles_or_held_points": {"about": "These are the structures' own B3LYP-D4 energies, with no thermal terms, above the reactants' complex. None is on the paths above.", "list": [{"between": ["the reactants' complex", "an adduct"], "is_a_saddle": true, "energy_kJ_per_mol": 70.9, "changing_bonds_ang": ["Si–F 1.97", "F–H 1.19", "O–H 1.16"]}, {"between": ["intermediate 1", "an adduct"], "is_a_saddle": true, "energy_kJ_per_mol": 71.3, "changing_bonds_ang": ["O–H 2.57"]}]}, "starts_in_the_search": 12258, "series": ["Si–OH, with OH or OSiH₃ on the centre, in which what changes is the number of OSiH₃ groups on the centre", "Si–OH, with OH or F on the centre, in which what changes is the number of F groups on the centre", "Si(OH)₃ bound to a precursor's leftover group, in which what changes is the group that leaves", "Si–OH, with OH or CH₃ on the centre, in which what changes is the number of CH₃ groups on the centre", "Si(OH)₃–OH with each etchant"], "structures_ang": {"the separate cluster": ["O -0.570 -1.533 0.011", "Si 0.000 -0.001 0.001", "O -1.111 1.107 -0.460", "O 1.263 -0.134 -1.029", "O 0.416 0.558 1.480", "H -1.345 -1.737 0.555", "H -1.536 1.007 -1.324", "H 1.793 0.654 -1.218", "H 1.091 0.079 1.984"], "the reactants' complex": ["O 1.448 -0.133 0.758", "Si 0.867 1.044 -0.198", "O 0.404 2.397 0.595", "O 2.053 1.611 -1.162", "O -0.387 0.378 -1.039", "F -0.196 -2.078 1.746", "O -1.643 -1.888 -0.175", "H 0.866 -0.810 1.167", "H -0.305 2.338 1.252", "H 2.513 0.993 -1.750", "H -0.902 0.943 -1.637", "H -0.856 -2.039 0.963", "H -2.567 -1.704 0.060", "H -1.295 -1.053 -0.579"], "saddle 1": ["O 1.760 0.999 0.359", "Si 0.449 0.587 -0.572", "O 0.196 2.099 -1.284", "O 0.696 -0.274 -1.969", "O -1.072 0.540 0.151", "F 0.646 -1.215 0.323", "O -1.450 -1.624 1.379", "H 2.119 0.269 0.884", "H 0.930 2.445 -1.810", "H 0.881 -1.214 -1.828", "H -1.625 1.315 -0.035", "H -0.452 -1.646 1.014", "H -1.434 -1.594 2.354", "H -1.645 -0.688 1.034"], "intermediate 1": ["O 2.116 -0.153 -1.042", "Si 1.022 0.109 0.181", "O 0.267 1.590 0.271", "O 0.392 -1.163 1.044", "O -0.292 -0.375 -1.130", "F 2.203 0.486 1.341", "O -2.775 -0.332 -0.334", "H 3.034 0.033 -0.795", "H 0.676 2.201 0.902", "H 0.793 -1.281 1.917", "H -0.246 0.119 -1.965", "H -3.036 -1.186 0.047", "H -2.898 0.308 0.386", "H -1.256 -0.356 -0.822"], "saddle 2": ["O -1.037 1.122 -0.626", "Si -1.222 -0.506 -0.475", "O -1.300 -1.157 1.033", "O -0.744 -1.464 -1.730", "O 0.966 -0.581 -0.101", "F -2.848 -0.509 -0.745", "O 1.879 1.353 1.524", "H -0.146 1.488 -0.542", "H -0.457 -1.383 1.451", "H -1.461 -1.758 -2.312", "H 1.498 -0.604 -0.912", "H 1.121 1.833 1.896", "H 1.355 0.133 0.475", "H 2.396 2.034 1.065"], "the products' complex": ["O -1.975 0.430 2.531", "Si -0.790 -0.037 1.519", "O 0.306 1.133 1.317", "O -1.408 -0.620 0.141", "O 1.857 1.008 -0.836", "F -0.108 -1.257 2.330", "O 0.180 -0.847 -2.046", "H -2.536 1.183 2.290", "H 0.926 1.104 0.530", "H -0.844 -0.720 -0.669", "H 2.727 0.620 -0.653", "H 0.520 -1.743 -2.201", "H 1.378 0.330 -1.366", "H -0.233 -0.584 -2.885"], "saddle 3": ["O 1.225 0.649 -2.044", "Si 0.241 0.605 -0.669", "O 0.646 -0.984 -0.283", "O 0.978 1.841 0.161", "O -1.206 0.901 -1.425", "F -0.896 0.451 0.989", "O -0.384 -1.690 1.903", "H 1.231 1.486 -2.528", "H 1.278 -1.394 -0.892", "H 0.581 2.033 1.022", "H -1.966 0.935 -0.826", "H -0.765 -0.725 1.682", "H 0.152 -1.769 1.042", "H -1.114 -2.337 1.869"], "intermediate 2": ["O 0.264 0.464 1.109", "Si -0.937 -0.447 -0.077", "O 0.285 -1.545 -0.339", "O -1.892 -0.622 1.273", "O -0.923 0.981 -0.926", "F -2.037 -1.213 -1.120", "O 2.510 1.270 0.060", "H 1.136 0.777 0.701", "H 0.484 -0.016 1.924", "H -2.708 -1.119 1.117", "H -1.451 0.958 -1.738", "H 0.052 -2.254 -0.957", "H 2.402 2.116 -0.404", "H 2.815 0.651 -0.623"]}, "run_times": ["search by a learned potential (OrbMol-v2) plus a model of solvation (14 atoms): 914 s on 16 vCPUs (AMD EPYC).", "convergence of saddles, with the descents to their ends, by B3LYP-D4 in C-PCM water, in PySCF, 5 runs (14 atoms): 337 to 564 s each on 4 vCPUs (AMD EPYC).", "relaxation of the lowest candidates by B3LYP-D4 in C-PCM water, in PySCF, 9 runs (2 to 14 atoms): 12 to 218 s each on 4 vCPUs (AMD EPYC, Intel Xeon).", "vibrations by B3LYP-D4 in C-PCM water, in PySCF, 7 runs (14 atoms): 98 to 170 s each on 16 vCPUs (AMD EPYC, Intel Xeon).", "def2-TZVPD single points in PySCF, in four functionals in SMD water, and in ωB97M-V also in C-PCM and a vacuum, 14 runs (2 to 14 atoms): 11 to 259 s each on 4 vCPUs (AMD EPYC, Intel Xeon).", "search by a learned potential (OrbMol-v2) plus a model of solvation, 5 runs (2 to 9 atoms): 10 to 243 s each on 4 vCPUs (AMD EPYC).", "vibrations by B3LYP-D4 in C-PCM water, in PySCF, 5 runs (2 to 9 atoms): 7 to 67 s each on 4 vCPUs (AMD EPYC)."]}